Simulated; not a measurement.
{"formula": "AcRhSbO", "space_group": "P4/nmm", "property": "relaxed structure and formation energy", "method": {"name": "r²SCAN", "program": "dft", "known_error": "On compounds other than oxides and halides in our tests, it missed measured formation enthalpies by 0.06 eV per atom and volumes by 1.6% on average."}, "notes": ["The values with spin–orbit coupling rest on a further run, with no atom moved and the spins started along c. All the others leave it out.", "The hull is built from a list of measured and predicted phases of these elements, in the same method. Most of those were relaxed by a learned potential and then loosely by DFT, which in a few left the potential's cell as it was.", "In our tests the cohesive energies of 22 transition metals missed by 0.4 eV per atom on average, and a compound carries its elements' errors in proportion.", "The states at the Fermi level are averaged over about 0.1 eV.", "The formation energy is relative to fcc Ac, fcc Rh, rhombohedral Sb and O₂ molecules.", "Our list of phases has no other structure of this formula, so none was compared.", "Actinium has no stable isotope, so this crystal is radioactive."], "caution": "Some of these results are doubtful; see the notes after them.", "structure": {"origin_choice": 2, "cell": {"a": 4.353, "c": 9.11}, "sites": [["Ac", "2c", 0.25, 0.25, 0.3664], ["Rh", "2a", 0.75, 0.25, 0], ["Sb", "2c", 0.25, 0.25, 0.8458], ["O", "2b", 0.75, 0.25, 0.5]], "relaxed_in": "r²SCAN", "before_relaxation": {"source": "a calculated one from the Alexandria database", "space_group": "P4/nmm", "origin_choice": 2, "cell": {"a": 4.37, "c": 9.11}, "sites": [["Ac", "2c", 0.25, 0.25, 0.3666], ["Rh", "2a", 0.75, 0.25, 0], ["Sb", "2c", 0.25, 0.25, 0.8422], ["O", "2b", 0.75, 0.25, 0.5]]}}, "values": {"formation_energy_eV_per_atom": -2.034, "energy_above_hull_meV_per_atom": 0, "cohesive_energy_eV_per_atom": 5.62, "band_gap_eV": 0.0, "states_at_fermi_level_per_eV_per_atom": 0.33, "unenhanced_sommerfeld_coefficient_mJ_per_K2_per_mol_of_atoms": 0.79, "density_g_per_cm3": 9.0, "volume_Å3_per_atom": 21.58, "magnetic_order": "ferromagnetic", "kind_of_order_is_decided_in_this_method": false, "net_moment_μB_per_formula_unit": 0.29, "formation_energy_with_spin_orbit_eV_per_atom": -2.029, "band_gap_with_spin_orbit_eV": 0.0, "states_at_fermi_level_with_spin_orbit_per_eV_per_atom": 0.34, "dimensions_of_bonding": 3, "is_polar": false, "nearest_neighbours_Å": {"Ac–O": 2.49, "Rh–Sb": 2.59}, "neighbours": {"Ac": "4 O at 2.49 Å, 4 Sb at 3.63 Å and 4 Ac at 3.92 Å", "Rh": "4 Sb at 2.59 Å and 4 Rh at 3.08 Å", "Sb": "4 Rh at 2.59 Å and 4 Ac at 3.63 Å", "O": "4 Ac at 2.49 Å [OAc₄ tetrahedron, angles 104 to 122°]"}, "shortest_distances_of_other_pairs_Å": {"Ac–Rh": 3.99}, "lowest_mixture_of_other_formulas": [{"formula": "Ac2O3", "space_group": "P-3m1", "share_of_atoms": 0.417, "formation_energy_eV_per_atom": -3.6, "structure_is_from": "the Materials Project"}, {"formula": "AcRh2Sb2", "space_group": "P2_1/c", "share_of_atoms": 0.417, "formation_energy_eV_per_atom": -0.933, "structure_is_from": "our own calculations"}, {"formula": "RhSb", "space_group": "Pnma", "share_of_atoms": 0.167, "formation_energy_eV_per_atom": -0.524, "structure_is_from": "the Materials Project"}], "energy_above_that_mixture_meV_per_atom": -58}, "notes_on_the_results": {"notes": ["DFT reaches this structure both by itself and after a learned potential has taken the relaxation's first steps. No distortion of lower symmetry was looked for, except any that an order of spins or orbitals brings, so the crystal may be unstable against one.", "Through its 4 O, Ac shares edges with 4 Ac, and corners with 4 Ac (Ac–O–Ac 122°). That count leaves out Rh and Sb.", "The magnetic order is undecided, since the lowest states are too close to rank with confidence. DFT often gives a metal weak moments that the real one lacks, so this one's may not be real."]}, "run_times": {"relaxation_and_ground_state": ["The learned potential PET-MAD, first guess at the structure, which DFT may not use (8 atoms): 12 s on 4 vCPUs (AMD EPYC).", "r²SCAN single point, 24 runs: from 12 s (8 atoms, 192 k-points, light settings) to 1.8 min (8 atoms, 192 k-points, spin-polarised, light settings) on 4 vCPUs (Intel Xeon), summing to 20 min.", "r²SCAN single point, 14 runs (spin-polarised): from 20 s (16 atoms, 96 k-points, light settings) to 85 s (32 atoms, 49 k-points, light settings) on 16 vCPUs (Intel Xeon), summing to 10 min.", "r²SCAN relaxation, 4 runs (8 atoms): from 44 s (216 k-points, 5 steps) to 4.9 min (256 k-points, 11 steps) on 4 vCPUs (Intel Xeon), summing to 9.8 min.", "r²SCAN relaxation, 2 runs (8 atoms, 216 k-points, spin-polarised, 6 steps): 72 to 96 s each on 16 vCPUs (Intel Xeon).", "r²SCAN single point with band energies (8 atoms, 512 k-points, bands at 144 k-points, spin-polarised): 37 s on 16 vCPUs (Intel Xeon).", "r²SCAN single point with density of states (8 atoms, 128 k-points, 1,024-point k-mesh for the density of states, spin-polarised): 31 s on 16 vCPUs (Intel Xeon).", "r²SCAN+SOC single point with density of states (8 atoms, 128 k-points, 1,024-point k-mesh for the density of states): 2.9 min on 16 vCPUs (Intel Xeon).", "Together these used 6.4 vCPU-hours."]}}